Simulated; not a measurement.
{"formula": "NiTi3S6", "space_group": "R-3", "property": "vacancy", "of": {"defect": "Ni vacancy", "charge": 0}, "method": {"name": "r²SCAN supercell, relaxed in a fixed cell", "program": "dft", "known_error": "In 25 pure metals the vacancy's energy was 0.3 eV from the measured one on average and up to 1.1 eV off; no alloy or metallic compound was checked, and of magnetic compounds only two oxides, whose O vacancies were 0.3 and 0.9 eV too high."}, "notes": ["It is in a ferrimagnetic supercell of 70 atoms that repeats every 10.7 Å.", "In the compound the chemical potential of Ni is at most its element's, and wherever it is lower, the vacancy costs less by as much.", "The remaining notes are on the crystal's structure and ground state.", "Without a U, r²SCAN can turn an insulating sulfide or selenide with moments into a metal, as r²SCAN did GaV₄S₈ in our tests, though most such metals had no gap in HSE06 either.", "r²SCAN can give a metal moments that are too large, or that the real one lacks, and can choose the wrong order."], "values": {"formation_energy_with_its_atom_put_in_its_element_eV": 0.47, "the_same_with_no_atom_moved_eV": 0.59, "element_as": "ferromagnetic fcc Ni (space group Fm-3m)", "change_of_net_moment_muB": -0.2}, "structure": {"cell": {"a": 5.902, "c": 17.081}, "sites": [["Ni", "3a", 0, 0, 0], ["Ti", "3b", 0, 0, 0.5], ["Ti", "6c", 0, 0, 0.1715], ["S", "18f", 0.003, 0.3295, 0.0826]], "relaxed_in": "r²SCAN", "starting_structure": "a measured one from the Crystallography Open Database"}, "ground_state": {"method": "r²SCAN", "program": "dft", "energy_above_hull_meV_per_atom": 0, "magnetic_order": "ferrimagnetic"}, "notes_on_the_results": {"notes": ["Relaxing moves the nearest atoms: 6 S by 0.03 Å outwards.", "A learned potential (PET-OMat) gave DFT its first guess, and found no other low minimum by pushing the atoms around this vacancy."]}, "run_times": {"this_property": ["The learned potential PET-OMat, relaxations of a supercell with a vacancy (69 atoms, 1 defect position): 24 s on 16 vCPUs (Intel Xeon).", "r²SCAN relaxation in a fixed cell, 2 runs (3×3×3 k-mesh, spin-polarised): 36 s (70 atoms, 4 steps) and 61 s (69 atoms, 5 steps) on 16 vCPUs (AMD EPYC).", "r²SCAN single point, 3 runs (spin-polarised): from 16 s (10 atoms, 896 k-points) to 2.0 min (69 atoms, 128 k-points) on 16 vCPUs (AMD EPYC), summing to 2.8 min.", "r²SCAN single point (10 atoms, 189 k-points, spin-polarised): 17 s on 4 vCPUs (AMD EPYC).", "Together these used 78 vCPU-minutes.", "Its runs, timed or not, include those on the perfect crystal, but not any shared ones behind its element's energy."]}}